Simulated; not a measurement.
{"formula": "Y3ScAg4", "space_group": "P4/mmm", "property": "surface energy and work function", "of": {"face": "(1 0 0)", "termination": "half a plane of Ag, with Y3Sc at 1.79 Å beneath it as cut"}, "method": {"name": "r²SCAN on a slab", "program": "dft", "known_error": "In our r²SCAN tests, work functions were 0.2 eV too low on average and up to 0.7 (37 faces of 16 crystals), and five elements' mean surface energies within 21% of measurement; compounds' are untested."}, "notes": ["The surface stress is rough: in our test on one face of a metal, it went from 0.8 to 1.9 N/m with the mesh and the thickness.", "The cut leaves half of one plane on each side, and a face that ends in a whole plane can have very different values.", "The cut breaks 23.5 Y–Ag (3.12 to 3.17 Å), 11.7 Ag–Ag (3.13 to 3.67 Å), 7.8 Sc–Ag (2.97 Å), 5.9 Y–Y (3.57 Å) and 2.0 Sc–Sc (3.57 Å) bonds per nm², for the two new faces together.", "The slab is bare and stoichiometric. A learned potential (PET-OMat) chose its cut and starting positions, from which r²SCAN relaxed it. A reconstruction may have been missed, and no other thickness was tried."], "values": {"surface_energy_J_per_m2": 1.32, "work_function_eV": 3.72, "tensile_surface_stress_averaged_over_directions_N_per_m": 0.9, "outer_atoms_move_out_from_slab_middle_A": {"Ag": {"least": -0.21, "greatest": -0.02}}}, "structure": {"cell": {"a": 3.57, "c": 14.327}, "sites": [["Y", "1a", 0, 0, 0], ["Y", "2g", 0, 0, 0.2573], ["Sc", "1b", 0, 0, 0.5], ["Ag", "2h", 0.5, 0.5, 0.128], ["Ag", "2h", 0.5, 0.5, 0.3908]], "relaxed_in": "r²SCAN", "starting_structure": "a calculated one from the Alexandria database", "slab": {"atoms": 24, "thickness_A": 10.7, "surface_cell": {"a": 3.57, "b": 14.33, "gamma": 90.0}}}, "ground_state": {"method": "r²SCAN", "program": "dft", "energy_above_hull_meV_per_atom": 8, "magnetic_order": "none"}, "notes_on_the_results": {"notes": ["Another cut of this face gives 1.3 J/m², as the mean of its two sides.", "Another cut of this face gives 1.32 J/m², as the mean of its two sides."]}, "run_times": {"this_property": ["The learned potential PET-OMat, first guess at the structure, which DFT may not use (8 atoms): 7 s on 4 vCPUs (AMD EPYC).", "The learned potential PET-OMat, screening and relaxations of candidate slabs, 3 runs (at most 112 atoms): from 23 s (1 face) to 4.1 min (15 faces) on 16 vCPUs, summing to 4.9 min.", "r²SCAN relaxation in a fixed cell, 4 runs (cell with vacuum): from 32 s (24 atoms, 33 k-points, 6 steps) to 77 s (24 atoms, 33 k-points, 5 steps) on 16 vCPUs, summing to 3.8 min.", "r²SCAN relaxation in a fixed cell, 2 runs (8 atoms, 121 k-points, cell with vacuum): 54 s (3 steps) and 68 s (4 steps) on 4 vCPUs (Intel Xeon).", "r²SCAN single point, 4 runs (cell with vacuum): from 27 s to 73 s (both of those: 24 atoms, 64 k-points) on 16 vCPUs, summing to 3.4 min.", "r²SCAN single point, 5 runs (8 atoms): from 60 s (1,280 k-points) to 2.7 min (1,144 k-points) on 4 vCPUs (Intel Xeon), summing to 7.8 min.", "Together these used 3.9 vCPU-hours.", "These runs were for 6 cuts of its faces together."]}}